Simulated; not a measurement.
{"formula": "K3SbS4", "space_group": "Cmc2_1", "property": "relaxed structure and ground state", "method": {"name": "revPBE+D3", "program": "dft", "in_general": "The crystal is relaxed with density functional theory in a plane-wave PAW code, using revPBE+D3, with spin. That is revPBE, a GGA functional, with the D3(BJ) correction for dispersion forces. DFT starts from a learned potential's guess (PET-MAD or PET-OMat) where that lies near the starting structure, and from the starting structure too where the guess goes far. A few collinear magnetic orders are tried wherever a moment survives, and the relaxation keeps the starting symmetry unless such an order lowers it. All this is at 0 K, for perfectly ordered crystals, without zero-point energy, spin–orbit coupling or a Hubbard U."}, "values": {"volume_Å3_per_atom": 27.85, "density_g_per_cm3": 2.74, "formation_energy_eV_per_atom": -0.985, "band_gap_eV": 2.25, "least_direct_gap_eV": 2.25, "magnetic_order": "none"}, "structure": {"cell": {"a": 10.557, "b": 11.091, "c": 7.612}, "sites": [["K", "4a", 0, 0.2116, 0], ["K", "8b", 0.2292, 0.4774, 0.0108], ["Sb", "4a", 0, 0.2529, 0.5008], ["S", "4a", 0, 0.067, 0.3462], ["S", "4a", 0, 0.4154, 0.2983], ["S", "8b", 0.1825, 0.2651, 0.6802]], "relaxed_in": "revPBE+D3", "starting_structure": "a measured one from the Crystallography Open Database", "before_relaxation": {"space_group": "Cmc2_1", "cell": {"a": 10.712, "b": 11.289, "c": 7.705}, "sites": [["K", "4a", 0, 0.2007, 0], ["K", "8b", 0.2232, 0.4699, 0.0078], ["Sb", "4a", 0, 0.2547, 0.4996], ["S", "4a", 0, 0.071, 0.3553], ["S", "4a", 0, 0.4091, 0.2957], ["S", "8b", 0.1778, 0.2692, 0.6748]]}}, "measured": ["Measured at an unlisted temperature: a = 10.712 Å, b = 11.289 Å and c = 7.705 Å (Bensch and Dürichen, Zeitschrift für Kristallographie - New Crystal Structures 212, 95, 1997; COD 8103946). The relaxed volume is 4.3% smaller. In the measured cell, the relaxed fractional coordinates put every atom within 0.13 Å of its measured place."], "notes_on_the_results": {"notes": ["Relaxed K₃SbS₄: space group Cmc2_1, 16 atoms in the primitive cell, 27.85 Å³ per atom, 2.74 g/cm³", "Neighbours: K1 has 7 S at 3.08 to 3.63 Å. K2 has 7 S (6 at 3.12 to 3.48 and 1 at 3.96 Å), 4 K (1 at 3.81, 2 at 3.84 and 1 at 3.86 Å) and 2 Sb at 3.83 and 3.85 Å [1 more S at 4.17 Å]. Sb has 4 S at 2.37 Å [SbS₄ tetrahedron]. S1 has 1 Sb at 2.37 Å and 6 K (4 at 3.08 to 3.31 and 2 at 3.96 Å). S2 has 1 Sb at 2.37 Å and 5 K (2 at 3.14, 1 at 3.20 and 2 at 3.33 Å). S3 has 1 Sb at 2.37 Å and 5 K at 3.12 to 3.63 Å.", "Formation energy: −0.985 eV per atom, from bcc K (space group Im-3m), rhombohedral Sb (space group R-3m) and orthorhombic S₈ (space group Fddd).", "Magnetism: no moments survive from a start with parallel spins.", "Band gap (revPBE+D3): 2.25 eV, direct, at Γ."]}, "run_times": {"this_calculation": ["revPBE+D3 single point, 2 runs (16 atoms): 12 s (3×3×3 k-mesh, spin-polarised) and 14 s (96 k-points) on 4 vCPUs (AMD EPYC).", "revPBE+D3 relaxation (16 atoms, 3×3×3 k-mesh, 6 steps): 13 s on 4 vCPUs (AMD EPYC).", "revPBE+D3 single point with band energies, 2 runs (16 atoms, 3×3×3 k-mesh): 7 s (bands at 4 k-points) and 13 s (bands at 33 k-points) on 4 vCPUs (AMD EPYC).", "s-dftd3, D3 dispersion energies at several volumes (16 atoms): 2 s on 4 vCPUs (AMD EPYC).", "Together these used 4.1 vCPU-minutes."]}}